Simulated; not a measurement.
{"formula": "NiAl2O4", "space_group": "Cm", "property": "relaxed structure and formation energy", "method": {"name": "r²SCAN+U (U = 2.4 eV on Ni)", "program": "dft", "known_error": "On oxides and halides with a U in our tests, it missed measured formation enthalpies by 0.03 eV per atom and volumes by 1% on average. Its competing phases and elements may have used one too. Put on one zero, their energies agreed within 0.13 meV per atom in nine of ten, but about one magnetic run in fifty ended in another state."}, "notes": ["A learned potential took the relaxation's first steps, and DFT finished it. No distortion of lower symmetry was looked for, except any that an order of spins or orbitals brings, so the crystal may be unstable against one.", "The hull is built from a list of measured and predicted phases of these elements, in the same method. Most of those were relaxed by a learned potential and then loosely by DFT, which in a few left the potential's cell as it was.", "The energies of the metals with a U, and of O₂, F₂ and Cl₂, each have a shift that is fitted to measured formation enthalpies.", "A label such as Ni1 counts that element's sites, in the structure's order.", "The formation energy is relative to Ni's fitted energy, fcc Al and O₂'s fitted energy.", "Its gap is called direct or indirect in the zone of the magnetic cell, which is twice as large as the crystal's primitive cell and folds its bands.", "In our tests on oxides of divalent Mn or Ni, the gap in r²SCAN with a U was mostly too narrow, by up to 1.8 eV.", "r²SCAN+U can choose the wrong magnetic order, or give one to a crystal that really has none."], "caution": "Some of these results are doubtful; see the notes after them.", "values": {"formation_energy_eV_per_atom": -2.766, "energy_above_hull_meV_per_atom": 28, "band_gap_eV": 3.07, "gap_is_direct": true, "least_direct_gap_eV": 3.07, "density_g_per_cm3": 4.49, "volume_Å3_per_atom": 9.33, "magnetic_order": "antiferromagnetic", "kind_of_order_is_decided_in_this_method": true, "net_moment_μB_per_formula_unit": 0.0, "dimensions_of_bonding": 3, "is_polar": true, "nearest_neighbours_Å": {"Al–O": 1.77, "Ni–O": 1.93}, "neighbours": {"Ni1, Ni3, Ni4, Ni5 and Ni6": "6 O at 2.00 to 2.08 Å [NiO₆ octahedron, angles 82 to 98°]", "Ni2": "4 O (2 at 1.93 and 2 at 1.96 Å) [NiO₄ tetrahedron, angles 105 to 116°]", "Al1": "4 O (1 at 1.79, 2 at 1.82 and 1 at 1.89 Å) [AlO₄ tetrahedron]", "Al2, Al3, Al5 and Al6": "4 O at 1.77 to 1.84 Å [AlO₄ tetrahedron, angles 105 to 111°]", "Al4, Al7, Al8 and Al9": "6 O at 1.84 to 2.01 Å [AlO₆ octahedron, angles 83 to 96°]", "O1 and O14": "2 Al at 1.84 to 1.86 Å and 2 Ni at 1.93 to 2.01 Å", "O2, O3, O4, O5, O6, O8, O9, O10, O12 and O15": "3 Al at 1.79 to 1.96 Å and 1 Ni at 1.96 to 2.08 Å", "O7": "4 Al (1 at 1.89, 1 at 1.96 and 2 at 2.01 Å)", "O11": "3 Al (1 at 1.82 and 2 at 1.96 Å) and 1 Ni at 2.05 Å", "O13, O16, O17 and O18": "2 Al at 1.77 to 1.90 Å and 2 Ni at 2.02 to 2.03 Å"}, "shortest_distances_of_other_pairs_Å": {"Al–Al": 2.8, "Ni–Al": 2.81, "Ni–Ni": 2.82}, "lowest_mixture_of_other_formulas": [{"formula": "Al2O3", "space_group": "R-3c", "share_of_atoms": 0.714, "formation_energy_eV_per_atom": -3.397, "structure_is_from": "the Materials Project"}, {"formula": "NiO", "space_group": "Fm-3m", "share_of_atoms": 0.286, "formation_energy_eV_per_atom": -1.234, "structure_is_from": "the Materials Project"}], "energy_above_that_mixture_meV_per_atom": 13}, "measured": ["Measured on NiAl2O4 (spinel, Fd-3m): density 4.45 g/cm³.", "Measured on NiAl2O4 (spinel, Fd-3m): density 4.5 g/cm³ (X-ray density).", "Measured on NiAl2O4 (cubic, Fd-3m): formation enthalpy -1920.5 kJ/mol, or -2.8435 eV/atom (298 K).", "Measured on NiAl2O4 (Fd-3m): formation enthalpy -2.845 eV/atom (298 K).", "Measured on NiAl2O4 (cubic, Fd-3m): formation enthalpy -1920.5 kJ/mol (298 K).", "Measured on NiAl2O4 (spinel, Fd-3m): optical gap 3.34 eV (ceramic, 298 K, UV-Vis absorption)."], "structure": {"cell": {"a": 9.885, "b": 5.718, "c": 13.869, "beta": 90.09}, "sites": [["Ni", "2a", 0, 0, 0], ["Ni", "2a", -0.0063, 0, 0.6252], ["Ni", "2a", 0.1637, 0, 0.1669], ["Ni", "2a", 0.3277, 0, 0.3339], ["Ni", "2a", 0.494, 0, 0.4994], ["Ni", "2a", 0.835, 0, 0.834], ["Al", "2a", 0.3252, 0, 0.7068], ["Al", "2a", 0.3396, 0, 0.9584], ["Al", "2a", 0.6608, 0, 0.0443], ["Al", "2a", 0.6616, 0, 0.6629], ["Al", "2a", 0.6668, 0, 0.2879], ["Al", "2a", 0.9885, 0, 0.3786], ["Al", "4b", 0.084, 0.2479, 0.8348], ["Al", "4b", 0.2417, 0.2515, 0.4991], ["Al", "4b", 0.414, 0.2499, 0.1673], ["O", "2a", 0.0133, 0, 0.7661], ["O", "2a", 0.1609, 0, 0.4247], ["O", "2a", 0.1694, 0, 0.9112], ["O", "2a", 0.3187, 0, 0.5778], ["O", "2a", 0.3397, 0, 0.0884], ["O", "2a", 0.4933, 0, 0.2432], ["O", "2a", 0.5064, 0, 0.7505], ["O", "2a", 0.6583, 0, 0.9119], ["O", "2a", 0.667, 0, 0.4169], ["O", "2a", 0.807, 0, 0.5763], ["O", "2a", 0.8342, 0, 0.089], ["O", "2a", 0.9882, 0, 0.2464], ["O", "4b", 0.0708, 0.2528, 0.0884], ["O", "4b", 0.0947, 0.2697, 0.5822], ["O", "4b", 0.2374, 0.2609, 0.7486], ["O", "4b", 0.257, 0.2524, 0.244], ["O", "4b", 0.399, 0.2532, 0.4224], ["O", "4b", 0.4274, 0.2451, 0.912]], "relaxed_in": "r²SCAN+U (U = 2.4 eV on Ni)", "before_relaxation": {"source": "a calculated one from the Materials Project", "space_group": "Cm", "cell": {"a": 9.969, "b": 5.772, "c": 13.995, "beta": 90.12}, "sites": [["Ni", "2a", 0, 0, 0], ["Ni", "2a", 0.0002, 0, 0.625], ["Ni", "2a", 0.1656, 0, 0.1669], ["Ni", "2a", 0.3315, 0, 0.334], ["Ni", "2a", 0.4985, 0, 0.4991], ["Ni", "2a", 0.8346, 0, 0.8343], ["Al", "2a", 0.326, 0, 0.7068], ["Al", "2a", 0.3398, 0, 0.9582], ["Al", "2a", 0.6609, 0, 0.0446], ["Al", "2a", 0.6649, 0, 0.6626], ["Al", "2a", 0.6705, 0, 0.2877], ["Al", "2a", 0.9924, 0, 0.3787], ["Al", "4b", 0.0836, 0.2478, 0.8348], ["Al", "4b", 0.2465, 0.2521, 0.4992], ["Al", "4b", 0.4159, 0.2499, 0.1673], ["O", "2a", 0.0127, 0, 0.7664], ["O", "2a", 0.1652, 0, 0.4246], ["O", "2a", 0.1693, 0, 0.9115], ["O", "2a", 0.3229, 0, 0.5779], ["O", "2a", 0.3412, 0, 0.0883], ["O", "2a", 0.4964, 0, 0.243], ["O", "2a", 0.5073, 0, 0.7503], ["O", "2a", 0.6581, 0, 0.912], ["O", "2a", 0.6717, 0, 0.4165], ["O", "2a", 0.8119, 0, 0.5768], ["O", "2a", 0.8347, 0, 0.0892], ["O", "2a", 0.9905, 0, 0.2464], ["O", "4b", 0.0719, 0.2517, 0.0883], ["O", "4b", 0.0989, 0.2704, 0.5816], ["O", "4b", 0.2379, 0.2605, 0.7489], ["O", "4b", 0.2596, 0.2512, 0.2441], ["O", "4b", 0.4036, 0.2527, 0.4225], ["O", "4b", 0.427, 0.2454, 0.912]]}}, "notes_on_the_results": {"notes": ["Through its 4 to 6 O, each Ni shares edges with 0 to 2 Ni and 0 to 5 Al, and corners with 0 to 3 Ni (Ni–O–Ni 112 to 116°) and 4 to 9 Al. Through its 4 to 6 O, each Al shares edges with 0 to 4 Ni and 0 to 4 Al, and corners with 0 to 6 Ni and 3 to 9 Al (Al–O–Al 123 to 129°).", "The crystal lies 28 meV per atom above another structure of this formula, one from OQMD in space group P4_122. That structure has a formation energy of −2.794 eV per atom and 9.3 Å³ per atom, and is listed with 28 atoms in its primitive cell. On its own mesh of k-points, that structure's gap is 3.7 eV in r²SCAN+U (a full calculation may find another magnetic order, and a gap that differs by about 1 eV).", "Another structure of this formula, one from the Materials Project in space group C2/c, lies 33 meV per atom above the crystal.", "Occupations of the d shells' natural orbitals, out of 1 for each spin, with U = 2.4 eV on Ni: Ni1, majority 1.00 × 5 and minority 1.00 × 2, 0.99, 0.16, 0.15; Ni2, majority 1.00 × 2, 0.99 × 3 and minority 1.00 × 2, 0.99, 0.13, 0.11; Ni3, majority 1.00 × 5 and minority 1.00 × 2, 0.99, 0.16, 0.15; Ni4, majority 1.00 × 5 and minority 1.00 × 2, 0.99, 0.16, 0.15. Other sites are left out.", "The electrons with a U may settle in several states, and this is the lowest that a search found in this cell."]}, "run_times": {"relaxation_and_ground_state": ["The learned potential PET-OMat, first guess at the structure, which DFT may not use (42 atoms): 15 s on 4 vCPUs (AMD EPYC).", "r²SCAN+U single point, 59 runs (spin-polarised): from 15 s (42 atoms, 24 k-points, light settings) to 3.1 min (84 atoms, 60 k-points) on 16 vCPUs (AMD EPYC), summing to 34 min.", "r²SCAN+U single point (42 atoms, 24 k-points, light settings): 28 s on 4 vCPUs (AMD EPYC).", "r²SCAN+U search for the lowest filling of the orbitals (42 atoms, 9 k-points, spin-polarised, light settings): 5.1 min on 4 vCPUs (AMD EPYC).", "r²SCAN+U search for the lowest filling of the orbitals (84 atoms, 6 k-points, spin-polarised, light settings): 52 s on 16 vCPUs (AMD EPYC).", "r²SCAN+U relaxation (42 atoms, 24 k-points, spin-polarised, 5 steps): 40 s on 16 vCPUs (AMD EPYC).", "r²SCAN+U single point with band energies, 2 runs (84 atoms, 60 k-points, spin-polarised): 3.7 min (bands at 38 k-points) and 3.8 min (bands at 32 k-points) on 16 vCPUs (AMD EPYC).", "Together these used 12 vCPU-hours."]}}